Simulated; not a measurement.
{"formula": "Mg2TiGa", "space_group": "P4/mmm", "property": "plasma frequency and Fermi velocity", "method": {"name": "r²SCAN", "program": "The DFT code and BoltzTraP2 26.3.1", "known_error": "In our tests on 28 metals, its plasma frequencies missed the measured ones by 13% in the median and were mostly too high, most of all in the magnets Fe and FeSn, at 1.7 and 2.6 times the measured."}, "notes": ["BoltzTraP2 interpolated the bands from 354 irreducible k-points. The sums over the Fermi surface are at 300 K, without spin–orbit coupling. The plasma frequency is Drude's, unscreened. All electrons are taken to have one mean free path λ, which isn't calculated. Correlations that make electrons heavier are left out.", "These are the figures of the magnetic order that is given, and can change much with that order.", "The remaining notes are on the crystal's structure and ground state.", "r²SCAN can give a metal moments that are too large, or that the real one lacks, and can choose the wrong order."], "structure": {"cell": {"a": 4.105, "c": 4.27}, "sites": [["Mg", "2e", 0, 0.5, 0.5], ["Ti", "1a", 0, 0, 0], ["Ga", "1c", 0.5, 0.5, 0]], "relaxed_in": "r²SCAN", "starting_structure": "a calculated one from the Alexandria database"}, "values": {"plasma_frequency_eV": 2.51, "rms_fermi_velocity_1e5_m_per_s": 4.46, "resistivity_times_mean_free_path_1e-16_ohm_m2": 38.7, "lowest_plasma_frequency_eV": 1.53, "highest_plasma_frequency_eV": 2.87, "resistivity_times_mean_free_path_along_best_axis_1e-16_ohm_m2": 31.2, "resistivity_times_mean_free_path_along_worst_axis_1e-16_ohm_m2": 75.0}, "ground_state": {"method": "r²SCAN", "program": "dft", "energy_above_hull_meV_per_atom": 85, "magnetic_order": "antiferromagnetic"}, "notes_on_the_results": {"notes": ["The plasma frequency is 2.87 eV in the ab plane and 1.53 along c, with a root mean square of 2.51. On their own k-mesh, these sums have 0.22 states per eV and atom at the Fermi level.", "The resistivity times λ is 31.2 × 10⁻¹⁶ Ω m² in the ab plane and 75.0 along c, with a harmonic mean of 38.7."]}, "run_times": {"this_property": ["r²SCAN single point with band energies, 5 runs (8 atoms, 576 k-points, spin-polarised): from 12 s (bands at 65 k-points) to 22 s (bands at 320 k-points) on 16 vCPUs (AMD EPYC), summing to 78 s.", "BoltzTraP2, band interpolation and Boltzmann transport, 3 runs (8 atoms): from 6 s (12 bands, 147 irreducible k-points) to 9 s (14 bands, 354 irreducible k-points) on 4 vCPUs (Intel Xeon), summing to 22 s.", "Together these used 22 vCPU-minutes."]}}